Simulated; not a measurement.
{"formula": "Rb2Nd(NO3)5·4H2O", "space_group": "Cc", "property": "orbital make-up of the electronic states", "method": {"name": "r²SCAN, with Löwdin's projections of the states", "program": "our DFT code", "known_error": "In our tests on 61 crystals, our DFT code and VASP agreed within 0.05 eV on a centre and 1 point on a share nine times in ten, but another choice of orbitals often changes a share by 10 to 60% of itself, and typically moves a centre by 0.1 eV, or by 0.3 for an early metal's d and 0.7 for a metal's p."}, "notes": ["Our DFT code projects the states on free atoms' orbitals, made orthogonal by Löwdin's method, and our own script averages over energy, so counts and shares are approximate.", "A shell's centre is the mean energy of the middle 80% of its filled states, over all its element's atoms, and its marks are the means around their 10% and 90% points. Its count includes its share of the bonds, so a formally empty shell has one too.", "What a shell has below the lowest energy that is counted, as in the 2s bands of N, O and F, is left out, so its count can be short.", "Energies are from the valence-band top, and states are counted down to −12 eV, or −17 for Rb 4p. A shell may have gaps between its marks, so its centre is a mean and needn't be a level. Weight in a distant band can pull a mark far out, and the centre too.", "The shares of the highest filled and the lowest empty state are means over any states that are degenerate with them. Those within 0.3 eV can differ, since a flatter band nearby can outweigh that state.", "The rest of the states lies in shells that aren't named, such as most elements' outer s, or in no orbital, as between the atoms. Most metals' empty p shells aren't projected on, so their neighbours' counts and shares take in part of that weight.", "The d shell of Nd is wide enough to take in part of the neighbours' states, so its weight in the filled states can be too high.", "These states are calculated without spin–orbit coupling, which would split Rb 4p.", "The remaining notes are on the crystal's structure and ground state.", "Nd is calculated as trivalent, with its 4f electrons held in the core, so their moment and levels are left out. Its PAW file is pslibrary's, regenerated with an added f projector that was set by agreement with VASP.", "The gap in r²SCAN is usually too narrow, but the 4f levels that are left out, above all Pr's and Tb's, can really lie inside a wide gap, and make the real one narrower still."], "values": {"filled_shells": {"Rb 4p": {"electrons_per_atom": 6.0, "centre_eV": -8.02, "lower_mark_eV": -8.3, "upper_mark_eV": -7.3}, "Nd 5d": {"electrons_per_atom": 1.1, "centre_eV": -3.58, "lower_mark_eV": -8.3, "upper_mark_eV": -0.6}, "N 2p": {"electrons_per_atom": 1.8, "centre_eV": -7.51, "lower_mark_eV": -8.2, "upper_mark_eV": -6.9}, "H 1s": {"electrons_per_atom": 0.4, "centre_eV": -6.42, "lower_mark_eV": -8.1, "upper_mark_eV": -3.5}, "O 2p": {"electrons_per_atom": 4.6, "centre_eV": -2.99, "lower_mark_eV": -7.8, "upper_mark_eV": -0.5}}, "shares_within_0.3_eV_of_the_valence_band_top_percent": {"O 2p": 98, "Nd 5d": 1, "the rest": 1}, "shares_within_0.3_eV_of_the_conduction_band_bottom_percent": {"O 2p": 55, "N 2p": 38, "Nd 5d": 2, "the rest": 4}, "shares_of_the_highest_filled_state_percent": {"O 2p": 99, "Nd 5d": 1, "the rest": 1}, "shares_of_the_lowest_empty_state_percent": {"O 2p": 53, "N 2p": 38, "Nd 5d": 3, "the rest": 6}}, "structure": {"cell": {"a": 10.958, "b": 8.892, "c": 17.946, "beta": 102.29}, "sites": [["Rb", "4a", -0.0011, 0.1019, -0.008], ["Rb", "4a", 0.0822, 0.3945, 0.5425], ["Nd", "4a", 0.2802, 0.0609, 0.2259], ["N", "4a", 0.2674, 0.0488, 0.8856], ["N", "4a", 0.2693, 0.3384, 0.3216], ["N", "4a", 0.2734, 0.287, 0.7218], ["N", "4a", 0.3006, 0.0965, 0.577], ["N", "4a", 0.3045, 0.3149, 0.1134], ["H", "4a", -0.0024, 0.0331, 0.6812], ["H", "4a", 0.0622, 0.4015, 0.8805], ["H", "4a", 0.0701, 0.1444, 0.3885], ["H", "4a", 0.065, 0.3589, 0.753], ["H", "4a", 0.0666, 0.4682, 0.2637], ["H", "4a", 0.1788, 0.3636, 0.9419], ["H", "4a", 0.4613, 0.2429, 0.8884], ["H", "4a", 0.4929, 0.3629, 0.6992], ["O", "4a", 0.0166, 0.1861, 0.4199], ["O", "4a", 0.0165, 0.4421, 0.767], ["O", "4a", 0.0451, 0.06, 0.1833], ["O", "4a", 0.0896, 0.3753, 0.934], ["O", "4a", 0.1783, 0.3058, 0.267], ["O", "4a", 0.1807, 0.0289, 0.3456], ["O", "4a", 0.1857, 0.2121, 0.7399], ["O", "4a", 0.1977, 0.0946, 0.5988], ["O", "4a", 0.2049, 0.2419, 0.1095], ["O", "4a", 0.2598, 0.1012, 0.9476], ["O", "4a", 0.26, 0.4198, 0.7034], ["O", "4a", 0.265, 0.4457, 0.3636], ["O", "4a", 0.3186, 0.1852, 0.5281], ["O", "4a", 0.3171, 0.406, 0.064], ["O", "4a", 0.3624, 0.0705, 0.8574], ["O", "4a", 0.3637, 0.2537, 0.3304], ["O", "4a", 0.3743, 0.2177, 0.7218], ["O", "4a", 0.3831, 0.0053, 0.6093], ["O", "4a", 0.392, 0.2902, 0.1708]], "relaxed_in": "r²SCAN", "starting_structure": "a calculated one from the Materials Project"}, "ground_state": {"method": "r²SCAN", "program": "our DFT code", "energy_above_hull_meV_per_atom": 4, "magnetic_order_without_4f_moments": "none"}, "notes_on_the_results": {"notes": ["The highest energy at which Rb 4p holds most of the states is −7.91 eV, with no empty range between that and the next filled states."]}, "run_times": {"this_property": ["Our DFT code, r²SCAN single point with density of states (70 atoms, 48 k-points, 256-point k-mesh for the density of states): 7.8 min on 16 vCPUs (AMD EPYC)."]}}